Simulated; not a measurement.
{"formula": "YTiGa", "space_group": "P4/nmm", "property": "relaxed structure and formation energy", "method": {"name": "r²SCAN", "program": "dft", "known_error": "On alloys and other crystals with few anions or none in our tests, it missed measured formation enthalpies by 0.05 eV per atom and volumes by 1.5% on average. Its competing phases and elements may have used any of our builds. Put on one zero, their energies agreed within 0.13 meV per atom in nine of ten, but about one magnetic run in fifty ended in another state."}, "notes": ["A learned potential took the relaxation's first steps, and DFT finished it. No distortion of lower symmetry was looked for, except any that an order of spins or orbitals brings, so the crystal may be unstable against one.", "The hull is built from a list of measured and predicted phases of these elements, in the same method. Most of those were relaxed by a learned potential and then loosely by DFT, which in a few left the potential's cell as it was.", "In our tests the cohesive energies of 22 transition metals missed by 0.4 eV per atom on average, and a compound carries its elements' errors in proportion.", "The states at the Fermi level are averaged over about 0.1 eV.", "The formation energy is relative to hcp Y (ferromagnetic in r²SCAN, unlike the real metal; the moments lower that metal by about 40 meV per Y atom), ω-Ti (lower in r²SCAN than its usual form) and α-Ga.", "Our list of phases has no other structure of this formula, so none was compared.", "r²SCAN can give a metal moments that are too large, or that the real one lacks, and can choose the wrong order."], "caution": "Some of these results are doubtful; see the notes after them.", "structure": {"origin_choice": 2, "cell": {"a": 4.109, "c": 7.755}, "sites": [["Y", "2c", 0.25, 0.25, 0.3519], ["Ti", "2a", 0.75, 0.25, 0], ["Ga", "2c", 0.25, 0.25, 0.7616]], "relaxed_in": "r²SCAN", "before_relaxation": {"source": "a calculated one from the Alexandria database", "space_group": "P4/nmm", "origin_choice": 2, "cell": {"a": 4.1, "c": 7.77}, "sites": [["Y", "2c", 0.25, 0.25, 0.3419], ["Ti", "2a", 0.75, 0.25, 0], ["Ga", "2c", 0.25, 0.25, 0.7588]]}}, "values": {"formation_energy_eV_per_atom": -0.5, "energy_above_hull_meV_per_atom": 17, "cohesive_energy_eV_per_atom": 4.38, "band_gap_eV": 0.0, "states_at_fermi_level_per_eV_per_atom": 0.61, "unenhanced_sommerfeld_coefficient_mJ_per_K2_per_mol_of_atoms": 1.44, "density_g_per_cm3": 5.24, "volume_Å3_per_atom": 21.83, "magnetic_order": "ferromagnetic", "kind_of_order_is_decided_in_this_method": false, "net_moment_μB_per_formula_unit": 2.15, "dimensions_of_bonding": 3, "is_polar": false, "nearest_neighbours_Å": {"Ti–Ga": 2.76, "Y–Ga": 3.04}, "neighbours": {"Y": "5 Ga (4 at 3.04 and 1 at 3.18 Å), 4 Ti at 3.42 Å and 4 Y at 3.70 Å", "Ti": "4 Ga at 2.76 Å, 4 Ti at 2.91 Å and 4 Y at 3.42 Å [cuboctahedron]", "Ga": "4 Ti at 2.76 Å and 5 Y (4 at 3.04 and 1 at 3.18 Å)"}, "lowest_mixture_of_other_formulas": [{"formula": "Y3Ga2", "space_group": "I4/mcm", "share_of_atoms": 0.556, "formation_energy_eV_per_atom": -0.653, "structure_is_from": "the Materials Project"}, {"formula": "Ti3Ga", "space_group": "P6_3/mmc", "share_of_atoms": 0.444, "formation_energy_eV_per_atom": -0.346, "structure_is_from": "the Materials Project"}], "energy_above_that_mixture_meV_per_atom": 17}, "notes_on_the_results": {"notes": ["The magnetic order is undecided, since the lowest states are too close to rank with confidence."]}, "run_times": {"relaxation_and_ground_state": ["The learned potential PET-MAD, first guess at the structure, which DFT may not use (6 atoms): 12 s on 4 vCPUs (AMD EPYC).", "r²SCAN single point, 12 runs: from 8 s (6 atoms, 384 k-points, light settings) to 79 s (12 atoms, 196 k-points, spin-polarised, light settings) on 4 vCPUs (AMD EPYC), summing to 7.0 min.", "r²SCAN single point, 10 runs (spin-polarised): from 12 s (12 atoms, 200 k-points, light settings) to 2.0 min (24 atoms, 256 k-points) on 16 vCPUs, summing to 6.5 min.", "r²SCAN relaxation, 7 runs (spin-polarised): from 15 s (6 atoms, 294 k-points, 8 steps) to 2.0 min (24 atoms, 80 k-points, 8 steps) on 16 vCPUs (AMD EPYC), summing to 5.0 min.", "r²SCAN single point (6 atoms, 384 k-points, spin-polarised, light settings): 63 s on 4 vCPUs (AMD EPYC).", "r²SCAN single point with band energies (6 atoms, 1,024 k-points, bands at 160 k-points, spin-polarised): 29 s on 16 vCPUs (AMD EPYC).", "Together these used 3.7 vCPU-hours."]}}